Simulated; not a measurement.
{"formula": "C5H10ClN3", "space_group": "P2_1/c", "property": "band gap under pressure", "method": {"name": "r²SCAN+rVV10, from cells of slightly less and more volume with the shape and atoms relaxed, at 0 K", "program": "dft", "known_error": "In our tests of r²SCAN on nine mostly stiff crystals without moments, the gap's dE/d ln V was on average 1.0 eV from the measured one and its dE/dP 7 meV per GPa, though a soft crystal's error per GPa can be many times that."}, "notes": ["Its molecules, chains or layers are only weakly bound to one another, so the modulus, and any slope per GPa, is rough.", "The remaining notes are on the crystal's structure and ground state.", "In a crystal of molecules, the gap in r²SCAN+rVV10 was typically 35 to 45% narrower than by G₀W₀ in our tests."], "structure": {"cell": {"a": 4.503, "b": 9.112, "c": 17.648, "beta": 104.69}, "sites": [["C", "4e", 0.0627, 0.0507, 0.359], ["C", "4e", 0.1022, 0.2277, 0.4682], ["C", "4e", 0.11, 0.6303, 0.0921], ["C", "4e", 0.1179, 0.0932, 0.2892], ["C", "4e", 0.3438, 0.6175, 0.8258], ["H", "4e", 0.0445, 0.1877, 0.2526], ["H", "4e", 0.0795, 0.129, 0.0574], ["H", "4e", 0.1487, 0.7222, 0.9464], ["H", "4e", 0.2033, 0.1868, 0.9393], ["H", "4e", 0.226, 0.5515, 0.0626], ["H", "4e", 0.2463, 0.6369, 0.5135], ["H", "4e", 0.2873, 0.1641, 0.506], ["H", "4e", 0.2884, 0.6988, 0.1292], ["H", "4e", 0.373, 0.5159, 0.7193], ["H", "4e", 0.4736, 0.7169, 0.8249], ["N", "4e", 0.0686, 0.6993, 0.4805], ["N", "4e", 0.2061, 0.5819, 0.8814], ["N", "4e", 0.2954, 0.5147, 0.7693], ["Cl", "4e", 0.4946, 0.0122, 0.1112]], "relaxed_in": "r²SCAN+rVV10", "starting_structure": "a measured one from the Crystallography Open Database"}, "values": {"gap_slope_with_pressure_meV_per_GPa": -167, "gap_slope_with_log_volume_eV": 2.4, "least_direct_gap_slope_with_log_volume_eV": 1.9, "hydrostatic_bulk_modulus_GPa": 14.3}, "ground_state": {"method": "r²SCAN+rVV10", "program": "dft", "energy_above_hull_meV_per_atom": 127, "band_gap_eV": 4.66, "magnetic_order": "none"}, "notes_on_the_results": {"notes": ["With 2% less and more volume (steps of 0.02 in ln V), and the shape and atoms relaxed, the pressure changes by +0.30 and −0.27 GPa, which is a bulk modulus of 14.3 GPa. Each 1% of volume changes a by 0.38%, b by 0.27% and c by 0.22%, and the angles too.", "The r²SCAN+rVV10 gap changes by −50 meV when squeezed and by +46 meV when stretched, so dE/d ln V is 2.40 eV and dE/dP is −167.5 meV per GPa.", "The least direct gap changes by −41 meV when squeezed and by +35 meV when stretched, so its dE/d ln V is 1.90 eV and its dE/dP is −132.7 meV per GPa."]}, "run_times": {"this_property": ["r²SCAN+rVV10 relaxation in a fixed cell, 9 runs (76 atoms, 56 k-points): from 19 s (4 steps) to 1.9 min (9 steps) on 16 vCPUs, summing to 13 min.", "r²SCAN+rVV10 single point with band energies, 3 runs (76 atoms, 16 k-points): from 13 s (bands at 43 k-points) to 36 s (bands at 45 k-points) on 16 vCPUs, summing to 72 s.", "Together these used 3.7 vCPU-hours."]}}